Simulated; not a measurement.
{"formula": "Sr2ScAg3Sn4", "space_group": "P-4m2", "property": "optical response and colour of a metal", "method": {"name": "r²SCAN", "program": "dft", "known_error": "In our tests on 21 metals, its reflectance near 633 nm missed the measured one by 4 percentage points in the median, but by 19 to 28 in copper, TiN and AuAl₂, and in an earlier test by 38 in VN."}, "notes": ["The spectrum is that of independent particles, without local fields or spin–orbit coupling. The free electrons' damping isn't calculated, but taken as 0.1 eV. The transitions between bands are smeared by 0.1 eV, and their lifetimes, which would smooth peaks and dips, are left out.", "A reflectance is a flat surface's at normal incidence, and the colour is that of its mirror reflection in daylight. They and ε are means over polarisations. The film is free-standing and has that mean ε, and the sunlight is AM1.5G. The sphere is far smaller than the wavelength, and a value for a range is a mean over photon energy. The dip is the lowest clear local minimum from 390 to 750 nm, and its place is only rough.", "r²SCAN puts the filled d bands of Ag too high, so any transitions from them begin too low, in a true metal by some tenths of an eV.", "The lowest plasmon is taken as the first energy at which ε₁ rises through zero with an ε₂ under 2, or under 5 if that zero is sharp. The strongest peak of energy loss can lie far higher. Over 8 eV ε₁ often grazes zero, so the plasmon can be many eV wide, and another zero could have counted. Its energy hasn't been tested against measurement."], "structure": {"cell": {"a": 4.573, "c": 12.522}, "sites": [["Sr", "2g", 0, 0.5, 0.254], ["Sc", "1a", 0, 0, 0], ["Ag", "1b", 0.5, 0.5, 0], ["Ag", "2g", 0, 0.5, 0.6403], ["Sn", "1c", 0.5, 0.5, 0.5], ["Sn", "1d", 0, 0, 0.5], ["Sn", "2g", 0, 0.5, 0.8585]], "relaxed_in": "r²SCAN", "starting_structure": "a calculated one from the Alexandria database"}, "values": {"unscreened_plasma_energy_of_free_electrons_eV": 3.91, "least_unscreened_plasma_energy_over_polarisations_eV": 0.95, "polarisation_of_plasmon_and_onset": "across c", "lowest_plasmon_eV": 11.8, "interband_onset_eV": null, "reflectance_percent": {"450 nm": 41, "550 nm": 47, "633 nm": 53, "650 nm": 53}, "permittivity_at_633_nm": {"ε1": -1.6, "ε2": 16}, "dip_in_reflectance": {"wavelength_nm": 460, "reflectance_percent": 41}, "interband_ε2": {"0.5 eV": 24, "0.75 eV": 24, "1 eV": 17, "1.25 eV": 19, "1.5 eV": 19, "2 eV": 15, "3 eV": 12, "5 eV": 5.2}, "plasmonic_quality_−ε1/ε2_at_633_nm": 0.1, "colour_CIELAB": {"L*": 75, "a*": 1, "b*": 7, "C*": 7}, "sunlight_absorbed_by_an_opaque_piece_percent": 45, "daylight_through_a_10_nm_film_percent": 34, "width_of_hyperbolic_range_eV": 0.08, "absorption_of_a_small_sphere_in_water_um2_per_um3": {"400 to 700 nm": 21, "700 to 1350 nm": 6.0}, "mean_interband_ε2_from_800_to_2500_nm": 20}, "ground_state": {"method": "r²SCAN", "program": "dft", "energy_above_hull_meV_per_atom": 36, "magnetic_order": "none"}, "notes_on_the_results": {"notes": ["The free electrons' plasma energy is 3.91 eV (4.7 across c and 1.0 along c). The plasmon is given for light polarised across c, where the crystal conducts best. That polarisation's ε₁ first rises through zero at 2.69 eV, but with an ε₂ of 9.1 that is too damped to count as a plasmon. The lowest zero that is sharp, or has little loss, is the plasmon at 11.80 eV.", "For light polarised across c, the ε₂ of the transitions between bands is already over 1 at 0.3 eV, the lowest energy that is looked at, so no onset is given. A clear window, in which it stays under 1 just above the plasmon, is looked for only where the plasmon lies under 5 eV.", "At 633 nm, by axis, ε is −3.1 + 12i across c and 1.5 + 23i along c. Depending on the polarisation, it reflects 51% across c and 55% along c, a contrast of 3 points by the unrounded values.", "The absorption of a small sphere of it in water has no strong, clear peak between 0.5 and 5 eV, but rises to 96 μm² per μm³ by 5 eV. The sphere's plasmon needs ε₁ near −3.5 and a small ε₂.", "From 0.81 eV to 0.89 eV the crystal is hyperbolic: ε₁ is negative for one polarisation and positive for another, and in both larger in size than ε₂. The loss matters least at 0.84 eV, where ε is −27 + 26i across c and 17 + 14i along c. Its lower end is set by the negative ε₁, and just beyond it ε is −29 + 30i across c. Its upper end is set by the negative ε₁, and just beyond it ε is −22 + 22i across c."]}, "run_times": {"this_property": ["r²SCAN single point with independent-particle optics (10 atoms, 256 k-points, 128-point k-mesh for the optics, 161 bands, k·p interpolation between the k-points): 2.0 min on 4 vCPUs (AMD EPYC)."]}}